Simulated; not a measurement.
{"formula": "YCuSnTe3", "space_group": "Pnma", "property": "relaxed structure and formation energy", "method": {"name": "r²SCAN+rVV10", "program": "our DFT code"}, "notes": ["The values with spin–orbit coupling rest on a further run, with no atom moved. All the others leave it out. In our tests on six compounds, our DFT code and VASP differed by 0.01 eV per atom on average in the coupling's effect on the formation energy.", "The hull is built from a list of measured and predicted phases of these elements, in the same method. Most of those were relaxed by a learned potential and then loosely by DFT, which in a few left the potential's cell as it was.", "In our tests the cohesive energies of 22 transition metals missed by 0.4 eV per atom on average, and a compound carries its elements' errors in proportion.", "A label such as Te1 counts that element's sites, in the structure's order.", "The formation energy is relative to hcp Y (ferromagnetic in r²SCAN+rVV10, unlike the real metal; the moments lower that metal by about 40 meV per Y atom), fcc Cu, grey Sn and trigonal Te.", "Our list of phases has no other structure of this formula, so none was compared.", "r²SCAN+rVV10 puts Cu's and Ag's filled d levels too high, so such a compound's gap is typically 0.6 to 1.1 eV too narrow, and can close.", "With spin–orbit coupling a gap in r²SCAN+rVV10 is usually too narrow, so it needn't be nearer the real one than the gap without."], "caution": "Some of these results are doubtful; see the notes after them.", "values": {"formation_energy_eV_per_atom": -0.769, "energy_above_hull_meV_per_atom": 46, "cohesive_energy_eV_per_atom": 4.01, "band_gap_eV": 0.8, "gap_is_direct": false, "least_direct_gap_eV": 1.22, "density_g_per_cm3": 6.41, "volume_Å3_per_atom": 28.25, "magnetic_order": "none", "formation_energy_with_spin_orbit_eV_per_atom": -0.757, "band_gap_with_spin_orbit_eV": 0.65, "least_direct_gap_with_spin_orbit_eV": 1.09, "dimensions_of_bonding": 3, "is_polar": false, "nearest_neighbours_Å": {"Cu–Te": 2.58, "Y–Te": 3.02, "Sn–Te": 3.19}, "neighbours": {"Y": "6 Te at 3.02 to 3.11 Å and 2 Cu at 3.37 Å [YTe₆ octahedron, angles 86 to 95°]", "Cu": "4 Te (1 at 2.58, 2 at 2.66 and 1 at 2.68 Å) and 2 Y at 3.37 Å [CuTe₄ tetrahedron, angles 99 to 116°]", "Sn": "7 Te at 3.19 to 3.36 Å", "Te1": "1 Cu at 2.68 Å, 2 Y at 3.11 Å and 3 Sn (2 at 3.19 and 1 at 3.28 Å)", "Te2": "2 Cu at 2.66 Å (106° apart), 2 Y at 3.04 and 3.06 Å and 2 Sn at 3.26 Å", "Te3": "1 Cu at 2.58 Å, 2 Y at 3.02 Å and 2 Sn at 3.36 Å"}, "shortest_distances_of_other_pairs_Å": {"Cu–Sn": 3.84}, "lowest_mixture_of_other_formulas": [{"formula": "Y2Te3", "space_group": "Fddd", "share_of_atoms": 0.417, "formation_energy_eV_per_atom": -1.685, "structure_is_from": "the Materials Project"}, {"formula": "SnTe", "space_group": "Fm-3m", "share_of_atoms": 0.267, "formation_energy_eV_per_atom": -0.283, "structure_is_from": "the Materials Project"}, {"formula": "Cu5Sn2Te7", "space_group": "C2", "share_of_atoms": 0.233, "formation_energy_eV_per_atom": -0.16, "structure_is_from": "the Materials Project"}, {"formula": "Cu", "share_of_atoms": 0.083}], "energy_above_that_mixture_meV_per_atom": 46}, "structure": {"cell": {"a": 11.144, "b": 4.245, "c": 14.332}, "sites": [["Y", "4c", 0.0266, 0.25, 0.2397], ["Cu", "4c", 0.2395, 0.25, 0.7244], ["Sn", "4c", 0.292, 0.25, 0.0022], ["Te", "4c", 0.0469, 0.25, 0.6119], ["Te", "4c", 0.2695, 0.25, 0.336], ["Te", "4c", 0.4059, 0.25, 0.5992]], "relaxed_in": "r²SCAN+rVV10", "before_relaxation": {"source": "a calculated one from the Open Quantum Materials Database", "space_group": "Pnma", "cell": {"a": 11.185, "b": 4.256, "c": 14.412}, "sites": [["Y", "4c", 0.0217, 0.25, 0.2415], ["Cu", "4c", 0.2408, 0.25, 0.7213], ["Sn", "4c", 0.2829, 0.25, 0.0095], ["Te", "4c", 0.0465, 0.25, 0.61], ["Te", "4c", 0.266, 0.25, 0.3358], ["Te", "4c", 0.4125, 0.25, 0.5977]]}}, "notes_on_the_results": {"notes": ["DFT reaches this structure both by itself and after a learned potential has taken the relaxation's first steps. No distortion of lower symmetry was looked for, except any that an order of spins or orbitals brings, so the crystal may be unstable against one.", "Through its 6 Te, Y shares edges with 2 Y, 4 Cu and 4 Sn, and corners with 2 Y (Y–Te–Y 132°) and 6 Sn. Through its 4 Te, Cu shares edges with 4 Y and 3 Sn, and corners with 2 Cu (Cu–Te–Cu 106°) and 3 Sn. Through its 7 Te, Sn shares faces with 2 Sn, edges with 4 Y, 3 Cu and 2 Sn, and corners with 6 Y and 3 Cu.", "No moments survive from a start with parallel spins.", "The band gap is indirect, from Γ to the zone-boundary point k = (0, 0.5, 0.5). The least direct gap lies at Γ. Here k is in the reciprocal axes of the conventional cell.", "Its band edges weren't searched for again with spin–orbit coupling, so its gap with that may be too wide."], "on_the_method": {"known_error": "On compounds with a large volume per atom in our tests, it missed measured formation enthalpies by 0.06 eV per atom and volumes by 1.7% on average. Its competing phases and elements may have used any of our builds. Put on one zero, their energies agreed within 0.13 meV per atom in nine of ten, but about one magnetic run in fifty ended in another state."}}, "run_times": {"relaxation_and_ground_state": ["The learned potential PET-MAD, first guess at the structure, which DFT may not use (24 atoms): 13 s on 4 vCPUs (Intel Xeon).", "Our DFT code, r²SCAN+rVV10 single point, 3 runs (24 atoms): from 21 s (20 k-points) to 41 s (12 k-points, spin-polarised) on 4 vCPUs, summing to 91 s.", "Our DFT code, r²SCAN+rVV10 single point, 2 runs (24 atoms, 64 k-points): 16 to 17 s each on 16 vCPUs (AMD EPYC).", "Our DFT code, r²SCAN+rVV10 relaxation, 4 runs (24 atoms): from 16 s (12 k-points, 6 steps) to 39 s (32 k-points, 10 steps) on 16 vCPUs, summing to 96 s.", "Our DFT code, r²SCAN+rVV10 single point with band energies, 4 runs (24 atoms, 40 k-points): from 12 s (bands at 5 k-points) to 54 s (bands at 65 k-points) on 16 vCPUs, summing to 2.1 min.", "Our DFT code, r²SCAN+rVV10+SOC single point with band energies (24 atoms, 20 k-points, bands at 14 k-points): 45 s on 16 vCPUs (AMD EPYC).", "Together these used 87 vCPU-minutes."]}}